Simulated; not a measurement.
{"what": "The passage of one In atom through graphene with a divacancy.", "series": ["Metals through graphene with a divacancy (the metal changes)", "In through openings in graphene (the opening changes)", "In through sheets with a divacancy (the sheet changes)"], "method": "Plane-wave PAW DFT in our DFT code, with a smooth cutoff about 390 eV, Gaussian smearing of 0.05 eV, a dipole correction and a search for lower electronic states at each minimum and top. Structures, and every value that names no other method, are from r²SCAN+rVV10 on a shifted 2×2 k-mesh, at its own lattice constant. The values of HSE06+rVV10, rev-vdW-DF2, RPBE are single points at those structures, and not their own minima or saddles. HSE06's rVV10 has our DFT code's own fitted damping. RPBE has no dispersion. Each value under energies includes the change that r²SCAN+rVV10 gave on a shifted 4×4 k-mesh. The periodic cell is neutral, with one guest, and the sheet free-standing, with no substrate, metal film or field. Energies are static, with no zero-point or thermal terms, and with collinear spin and no spin–orbit coupling.", "search": "The learned potential PET-MAD-S 1.6 proposed the structures: it dropped the atom on up to ten spots of each face (or of one, where they're alike) and put it at 16 random places in the sheet, all within 2.5 Å of the defect's middle, and relaxed 5 ways through, of which 1 had its minima relaxed in DFT. The minima and tops given here were then relaxed in r²SCAN+rVV10, with every atom free and the cell fixed, the tops by a climbing elastic band. The atom was also dropped into the widest channel in r²SCAN+rVV10 itself. The path is the lowest over all those hops, which may be joined through copies by symmetry. Hops that looked far lower than the highest weren't climbed. No path was tried on which the atom stays behind in place of one of the sheet's, so a lower route may exist.", "lab_check": "The barriers are unchecked, as we found no measured one for a metal's passage through a known opening. Against related measurements, mostly on supported sheets or bulk crystals, r²SCAN+rVV10 missed two of our marks. Taking a top under the free atom's energy plus 0.3 eV as passable, it gave 4 of 5 reported outcomes (3 of them inferred with DFT's help), but not the only one that was blocked, Au at bilayer silica. For K on graphene it gave a binding 46% (0.46 eV) stronger, and a height just over 7% lower, than those on graphite, against marks of 25% and 7%. It met our marks on 6 bond lengths in graphene's holes (1.2% off on average; 4 are EXAFS fits of N-doped carbon powders) and on adatoms' sites and magnetism (5 of 6 right, but not Co's site).", "known_errors": "The search can miss a lower path or minimum. A second one, with other random starts and twice the effort, moved 5 of 58 random cases' barriers by over 0.1 eV: one down by 0.4 eV (53%), and four up by 8 to 14%. Another learned potential led DFT to a barrier over 0.1 eV lower in 2 of 27 (by 4 to 5%), and to such a deeper minimum in 1 of 28 (by 7% of its binding). Cells about twice as large moved 10 barriers by 0.05 eV on average (1.5% of their mean, but 45% of the smallest), and their binding energies by up to 7%, though the cases that depend most on the k-mesh weren't among them. In 4 cases VASP, on the same structures, differed by up to 0.02 eV in the barrier (at most 8%) and up to 0.13 eV in the binding energy (29% of that one).", "definitions": "A minimum counts if the guest has pulled none of the sheet's atoms from its place and lies within 3.3 Å of the defect's axis, or else only where no other was found. A landing is the lowest such one that an atom dropped from that side relaxed into, which can lie within the sheet, or at which the proposed paths stopped at over 0.5 Å from the middle on that side, if the way from there has the same top. A barrier is the path's top over that landing, so it leaves out the energy to get away again afterwards. The binding energy is the free atom's and the empty sheet's, less that of the deepest minimum that counts, which needn't lie on the path. A height is over the sheet's middle plane, as that lies about the atom. The solid metal is tetragonal In.", "empty_sheet": {"cell": "C70", "unstrained_lattice_constant_A": 2.455, "faces_are_alike": true, "widest_straight_channel_radius_to_the_nuclei_A": 1.77, "buckling_A": 0.01, "cell_moment_muB": {"r²SCAN+rVV10": 0.0, "HSE06+rVV10": 0.0, "rev-vdW-DF2": 0.0, "RPBE": 0.0}, "work_function_of_the_upper_face_eV": 4.47, "about": "This is the lowest form that was found from starts near the plain cut. One whose atoms have hopped to other sites could be lower.", "largest_move_as_the_opening_relaxed_A": 0.34}, "free_atom_moment_muB": {"r²SCAN+rVV10": 1.0, "HSE06+rVV10": 1.0, "rev-vdW-DF2": 1.0, "RPBE": 1.0}, "outcome": "A trap lies on the path, out of which the atom has to climb about 1.0 eV in r²SCAN+rVV10, more than the barrier from above. In r²SCAN+rVV10 the opening holds the atom 1.5 eV more tightly than the perfect sheet does, so getting away costs more than passing.", "energies": {"barrier_from_above_eV": {"r²SCAN+rVV10": 0.5, "HSE06+rVV10": 0.83, "rev-vdW-DF2": 0.9, "RPBE": 1.2}, "binding_energy_eV": {"r²SCAN+rVV10": 2.47, "HSE06+rVV10": 2.49, "rev-vdW-DF2": 1.72, "RPBE": 0.71}, "top_over_the_free_atom_eV": {"r²SCAN+rVV10": -1.52, "HSE06+rVV10": -1.22, "rev-vdW-DF2": -1.05, "RPBE": -0.18}, "top_over_the_deepest_minimum_eV": {"r²SCAN+rVV10": 0.95, "HSE06+rVV10": 1.27, "rev-vdW-DF2": 0.67, "RPBE": 0.53}, "deepest_minimum_over_the_solid_metal_eV": {"r²SCAN+rVV10": 0.17}, "top_over_the_solid_metal_eV": {"r²SCAN+rVV10": 1.13}, "deepest_minimum_over_an_adatom_on_the_perfect_sheet_eV": {"r²SCAN+rVV10": -1.53, "HSE06+rVV10": -1.55, "rev-vdW-DF2": -0.78, "RPBE": -0.35}, "top_over_an_adatom_on_the_perfect_sheet_eV": {"r²SCAN+rVV10": -0.58, "HSE06+rVV10": -0.28, "rev-vdW-DF2": -0.11, "RPBE": 0.19}}, "agreement": {"barrier_from_above": "The 4 functionals span 0.70 eV (140% of r²SCAN+rVV10's value), and agree on the sign.", "binding_energy": "The 4 functionals span 1.78 eV (72% of r²SCAN+rVV10's value), and agree on the sign.", "top_over_the_free_atom": "The 4 functionals span 1.34 eV (88% of r²SCAN+rVV10's value), and agree on the sign."}, "landing_from_above": {"height_A": 2.17, "nearest_neighbours_A": {"C": [2.76, 2.76, 2.82, 2.83]}, "guest_hirshfeld_moment_muB": 0.0, "guest_bader_charge_e": 0.69, "largest_move_of_a_sheet_atom_A": 0.07, "cell_moment_muB": {"r²SCAN+rVV10": 0.0, "HSE06+rVV10": 0.0, "rev-vdW-DF2": 0.0, "RPBE": 0.0}, "work_function_of_the_upper_face_eV": 4.21}, "deepest_minimum": {"height_A": 0.56, "nearest_neighbours_A": {"C": [2.07, 2.07, 2.07, 2.07]}, "guest_hirshfeld_moment_muB": 0.15, "guest_bader_charge_e": 1.26, "sheet_bonds_opened": ["C–C from 1.81 to 2.87 Å", "C–C from 1.81 to 2.87 Å"], "largest_move_of_a_sheet_atom_A": 0.86, "cell_moment_muB": {"r²SCAN+rVV10": 1.0, "HSE06+rVV10": 1.0, "rev-vdW-DF2": 0.0, "RPBE": 0.87}, "about_the_moments": "On the finer k-mesh r²SCAN+rVV10 gives the cell 0.75 μB, so these moments, and the splitting of any levels, come partly from the coarser one.", "work_function_of_the_upper_face_eV": 4.35}, "top_of_the_path": {"height_A": 1.51, "nearest_neighbours_A": {"C": [2.34, 2.34, 2.4, 2.41]}, "guest_hirshfeld_moment_muB": 0.27, "guest_bader_charge_e": 0.78, "sheet_bonds_opened": ["C–C from 1.81 to 2.48 Å", "C–C from 1.81 to 2.48 Å"], "largest_move_of_a_sheet_atom_A": 0.44, "cell_moment_muB": {"r²SCAN+rVV10": 1.0, "HSE06+rVV10": 1.0, "rev-vdW-DF2": 1.0, "RPBE": 1.0}, "work_function_of_the_upper_face_eV": 4.54, "energy_of_bending_the_sheet_alone_eV": 1.89}, "path": {"about": "From above to below, in r²SCAN+rVV10, without the finer mesh. Energies count from the landing from above, and the images' include the smearing's entropy.", "steps": [{"minimum_eV": 0.0, "height_A": 2.17, "nearest_neighbours_A": {"C": [2.76, 2.76, 2.82, 2.83]}}, {"hop": "climbed", "top_eV": 0.56, "images_height_A": [2.17, 1.9, 1.51, 0.75, 0.56], "images_eV": [0.0, 0.5, 0.56, -0.23, -0.4], "images_cell_moment_muB": [0.0, 1.0, 1.0, 1.0, 1.0]}, {"minimum_eV": -0.4, "height_A": 0.56, "nearest_neighbours_A": {"C": [2.07, 2.07, 2.07, 2.07]}}, {"hop": "climbed", "top_eV": -0.31, "images_height_A": [0.56, 0.43, 0.01, -0.42, -0.56], "images_eV": [-0.4, -0.36, -0.31, -0.36, -0.4], "images_cell_moment_muB": [1.0, 1.0, 1.0, 1.0, 1.0]}, {"minimum_eV": -0.4, "height_A": -0.56, "nearest_neighbours_A": {"C": [2.07, 2.07, 2.07, 2.07]}}, {"hop": "a copy of another by symmetry", "top_eV": 0.56, "images_height_A": [-0.56, -0.75, -1.51, -1.9, -2.17], "images_eV": [-0.4, -0.23, 0.56, 0.5, 0.0], "images_cell_moment_muB": [1.0, 1.0, 1.0, 1.0, 0.0]}, {"minimum_eV": 0.0, "height_A": -2.17, "nearest_neighbours_A": {"C": [2.76, 2.76, 2.82, 2.83]}}], "crosses_this_far_from_the_axis_A": 0.0}, "structures": {"about": "Cartesian positions in Å, from r²SCAN+rVV10, of the guest and of 24 of the sheet's atoms about its way.", "cell": [[14.728, 0.0, 0.0], [-7.364, 12.755, 0.0], [0.0, 0.0, 14.0]], "empty": ["C -1.94 2.46 0.00", "C -0.87 1.54 0.00", "C -1.89 3.87 0.00", "C 1.89 -3.87 0.01", "C 0.87 -1.54 0.00", "C 1.94 -2.46 0.00", "C 1.77 0.02 0.00", "C 3.10 -0.45 0.00", "C 0.43 2.20 0.00", "C 1.69 1.48 0.00", "C 0.53 3.72 0.00", "C 3.20 -1.84 0.01", "C 4.29 0.30 0.00", "C 2.95 2.32 0.00", "C -4.29 -0.30 0.00", "C -4.23 -1.71 0.00", "C -2.95 -2.32 0.00", "C -3.10 0.45 0.00", "C -1.77 -0.02 0.00", "C -3.20 1.84 0.00", "C -0.53 -3.72 0.00", "C 0.64 -4.52 0.00", "C -1.69 -1.48 0.00", "C -0.43 -2.20 0.00"], "landing_from_above": ["In -0.04 -0.09 2.14", "C -1.95 2.45 0.03", "C -0.88 1.51 -0.03", "C -1.89 3.86 0.03", "C 1.89 -3.86 0.02", "C 0.88 -1.51 -0.03", "C 1.95 -2.45 0.03", "C 1.75 -0.01 -0.03", "C 3.10 -0.46 0.03", "C 0.44 2.20 -0.06", "C 1.69 1.49 -0.07", "C 0.53 3.71 -0.05", "C 3.20 -1.85 0.05", "C 4.29 0.30 0.03", "C 2.95 2.32 -0.05", "C -4.29 -0.30 0.03", "C -4.23 -1.71 0.00", "C -2.95 -2.32 -0.04", "C -3.10 0.46 0.03", "C -1.75 0.01 -0.02", "C -3.20 1.85 0.05", "C -0.53 -3.72 -0.05", "C 0.64 -4.52 -0.02", "C -1.69 -1.49 -0.07", "C -0.45 -2.21 -0.07"], "deepest_minimum": ["In 0.00 0.00 0.88", "C -1.80 2.50 0.26", "C -0.54 1.92 0.35", "C -1.83 3.92 0.09", "C 1.83 -3.91 0.07", "C 0.54 -1.92 0.32", "C 1.80 -2.50 0.24", "C 1.99 0.53 0.67", "C 3.08 -0.30 0.39", "C 0.67 2.60 0.26", "C 1.93 1.88 0.32", "C 0.64 3.97 0.01", "C 3.04 -1.75 0.28", "C 4.31 0.38 0.13", "C 3.12 2.54 0.01", "C -4.31 -0.38 0.13", "C -4.33 -1.79 -0.01", "C -3.12 -2.53 -0.01", "C -3.08 0.30 0.38", "C -1.98 -0.53 0.65", "C -3.04 1.75 0.29", "C -0.64 -3.97 -0.01", "C 0.61 -4.64 -0.04", "C -1.93 -1.88 0.30", "C -0.67 -2.59 0.23"], "top_of_the_path": ["In -0.01 -0.02 1.59", "C -1.85 2.48 0.17", "C -0.63 1.81 0.26", "C -1.85 3.90 0.08", "C 1.84 -3.89 0.03", "C 0.63 -1.78 0.09", "C 1.84 -2.47 0.10", "C 1.88 0.36 0.26", "C 3.07 -0.36 0.17", "C 0.59 2.46 0.04", "C 1.83 1.74 0.04", "C 0.60 3.89 -0.05", "C 3.08 -1.78 0.14", "C 4.30 0.35 0.08", "C 3.06 2.46 -0.05", "C -4.29 -0.35 0.03", "C -4.29 -1.77 -0.05", "C -3.06 -2.47 -0.10", "C -3.06 0.36 0.09", "C -1.85 -0.34 0.08", "C -3.08 1.78 0.14", "C -0.60 -3.89 -0.09", "C 0.62 -4.60 -0.04", "C -1.83 -1.74 -0.07", "C -0.60 -2.46 -0.06"]}, "run_times": ["relaxation with r²SCAN+rVV10 in our DFT code (2 atoms): 4 s on 8 vCPUs (AMD EPYC).", "starting structures, relaxed by the learned potential PET-MAD-S 1.6 (70 atoms): 71 s on 4 vCPUs (AMD EPYC).", "r²SCAN+rVV10 relaxations in our DFT code, with searches for lower electronic states, 23 runs (70 to 71 atoms): 85 to 303 s each on 16 vCPUs (AMD EPYC).", "a search for resting places and paths, by the learned potential PET-MAD-S 1.6 (71 atoms): 344 s on 8 vCPUs (Intel Xeon).", "r²SCAN+rVV10 climbing elastic band in our DFT code, with a search for lower electronic states at its top, 2 runs (71 atoms): 579 to 1,374 s each on 16 vCPUs (AMD EPYC).", "single points in our DFT code, with searches for lower electronic states, by r²SCAN+rVV10, rev-vdW-DF2, RPBE, 5 runs (1 to 71 atoms): 244 to 687 s each on 16 vCPUs (AMD EPYC).", "HSE06+rVV10 single point in our DFT code, started from r²SCAN+rVV10's, with searches for lower electronic states, 5 runs (1 to 71 atoms): 27 to 61 s each on one H200.", "single points in our DFT code, with searches for lower electronic states, by r²SCAN+rVV10 (70 atoms): 149 s on 16 vCPUs (AMD EPYC).", "r²SCAN+rVV10 relaxation of the solid metal in our DFT code (1 atoms): 24 s on 8 vCPUs (AMD EPYC)."]}